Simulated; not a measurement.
{"formula": "Ti2Ge", "space_group": "I4/mmm", "property": "plasma frequency and Fermi velocity", "method": {"name": "r²SCAN", "program": "The DFT code and BoltzTraP2 26.3.1", "known_error": "In our tests on 28 metals, its plasma frequencies missed the measured ones by 13% in the median and were mostly too high, most of all in the magnets Fe and FeSn, at 1.7 and 2.6 times the measured."}, "notes": ["BoltzTraP2 interpolated the bands from 8797 irreducible k-points. The sums over the Fermi surface are at 300 K, without spin–orbit coupling. The plasma frequency is Drude's, unscreened. All electrons are taken to have one mean free path λ, which isn't calculated. Correlations that make electrons heavier are left out.", "These are the figures of the magnetic order that is given, and can change much with that order.", "The remaining notes are on the crystal's structure and ground state.", "r²SCAN can give a metal moments that are too large, or that the real one lacks, and can choose the wrong order."], "caution": "The crystal's structure or ground state is in some doubt; see the notes after the results.", "values": {"plasma_frequency_eV": 2.38, "rms_fermi_velocity_1e5_m_per_s": 2.3, "resistivity_times_mean_free_path_1e-16_ohm_m2": 22.4, "lowest_plasma_frequency_eV": 2.25, "highest_plasma_frequency_eV": 2.62, "resistivity_times_mean_free_path_along_best_axis_1e-16_ohm_m2": 18.3, "resistivity_times_mean_free_path_along_worst_axis_1e-16_ohm_m2": 25.2}, "structure": {"cell": {"a": 3.694, "c": 14.324}, "sites": [["Ti", "4c", 0, 0.5, 0], ["Ti", "4e", 0, 0, 0.1776], ["Ge", "4e", 0, 0, 0.3611]], "relaxed_in": "r²SCAN", "starting_structure": "a calculated one from the Alexandria database"}, "ground_state": {"method": "r²SCAN", "program": "dft", "energy_above_hull_meV_per_atom": 24, "magnetic_order": "antiferromagnetic"}, "notes_on_the_results": {"notes": ["The plasma frequency is 2.25 eV in the ab plane and 2.62 along c, with a root mean square of 2.38. On their own k-mesh, these sums have 0.67 states per eV and atom at the Fermi level.", "The resistivity times λ is 25.2 × 10⁻¹⁶ Ω m² in the ab plane and 18.3 along c, with a harmonic mean of 22.4.", "The remaining notes are on the crystal's structure and ground state.", "The crystal lies 24 meV per atom above another structure of this formula, one from Alexandria in space group P-62m.", "In its magnetic order, a distortion shifts atoms by up to 0.02 Å, which is averaged out in the structure that is given."]}, "run_times": {"this_property": ["r²SCAN single point with band energies, 37 runs (24 atoms, 294 k-points, spin-polarised): from 1.7 min (bands at 72 k-points) to 7.7 min (bands at 463 k-points) on 16 vCPUs, summing to 2.1 h.", "BoltzTraP2, band interpolation and Boltzmann transport, 5 runs (24 atoms, 24 bands): from 4 s (400 irreducible k-points) to 66 s (2,991 irreducible k-points) on 4 vCPUs (AMD EPYC), summing to 91 s.", "BoltzTraP2, band interpolation and Boltzmann transport (24 atoms, 24 bands, 8,797 irreducible k-points): 4.5 min on 32 vCPUs (AMD EPYC).", "Together these used 36 vCPU-hours."]}}